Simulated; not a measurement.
{"formula": "Na2MgBr4", "space_group": "Cmmm", "property": "effective masses", "method": {"name": "r²SCAN+rVV10 without spin–orbit coupling or phonons, as the bare bands' conductivity masses, averaged over each edge's carriers at 300 K", "program": "The DFT code and BoltzTraP2 26.3.1", "known_error": "In our tests against HSE06 with spin–orbit coupling, r²SCAN's mean masses were 8% off for the electrons of 12 semiconductors and 13% off for the holes of nine, which were mostly too light."}, "notes": ["A carrier's mass is the harmonic mean over directions.", "The distance to the next band is the least at one k-point, among the states within 0.1 eV of the edge.", "The remaining notes are on the crystal's structure and ground state.", "The gap of a halide in r²SCAN+rVV10 is typically 25 to 35% too narrow, by our tests."], "caution": "The crystal's structure or ground state is in some doubt; see the notes after the results.", "structure": {"cell": {"a": 8.37, "b": 11.615, "c": 3.979}, "sites": [["Na", "4e", 0.25, 0.25, 0], ["Mg", "2c", 0.5, 0, 0.5], ["Br", "4g", 0.2785, 0, 0], ["Br", "4j", 0, 0.2689, 0.5]], "relaxed_in": "r²SCAN+rVV10", "starting_structure": "a calculated one, made by putting other elements into a structure from the Materials Project or the Crystallography Open Database and relaxing it with the learned potential PET-OMat"}, "values": {"electron_mass_mₑ": 0.34, "electron_masses_by_direction_mₑ": {"along c": 0.32, "along b": 0.35, "along a": 0.37}, "electron_density_of_states_mass_mₑ": 0.34, "effective_density_of_conduction_states_at_300_K_per_cm3": 4.9e+18, "conduction_bottom_at": "Γ", "distance_to_the_next_conduction_band_eV": 1.5, "hole_mass_mₑ": 2.0, "hole_masses_by_direction_mₑ": {"along c": 0.81, "along b": 6.1, "along a": 12}, "hole_density_of_states_mass_mₑ": 3.4, "effective_density_of_valence_states_at_300_K_per_cm3": 1.6e+20, "valence_top_at": "Γ", "distance_to_the_next_valence_band_eV": 0.0}, "ground_state": {"method": "r²SCAN+rVV10", "program": "dft", "energy_above_hull_meV_per_atom": 12, "magnetic_order": "none"}, "notes_on_the_results": {"notes": ["The remaining notes are on the crystal's structure and ground state.", "Only estimates put some other structures of this formula higher, so one may still be lower. They rest partly on a stored DFT result in the DFT code's r²SCAN, shifted by a fit to the scale of the DFT code's r²SCAN+rVV10, and partly on a structure that a learned potential relaxed, and DFT didn't."]}, "run_times": {"this_property": ["r²SCAN+rVV10 single point with band energies, 2 runs (7 atoms, 54 k-points): 9 s (bands at 69 k-points) and 10 s (bands at 60 k-points) on 4 vCPUs (AMD EPYC).", "r²SCAN+rVV10 single point with band energies, 4 runs (7 atoms, 54 k-points): from 5 s (bands at 249 k-points) to 8 s (bands at 320 k-points) on 16 vCPUs (AMD EPYC), summing to 28 s.", "BoltzTraP2, band interpolation and Boltzmann transport (7 atoms, 7 bands, 608 irreducible k-points): 21 s on 4 vCPUs (AMD EPYC).", "Together these used 10 vCPU-minutes."]}}